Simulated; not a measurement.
{"formula": "TiNi", "space_group": "Pnma", "property": "optical response and colour of a metal", "method": {"name": "r²SCAN", "program": "dft", "known_error": "In our tests on 21 metals, its reflectance near 633 nm missed the measured one by 4 percentage points in the median, but by 19 to 28 in copper, TiN and AuAl₂, and in an earlier test by 38 in VN."}, "notes": ["The spectrum is that of independent particles, without local fields or spin–orbit coupling. The free electrons' damping isn't calculated, but taken as 0.1 eV. The transitions between bands are smeared by 0.1 eV, and their lifetimes, which would smooth peaks and dips, are left out.", "A reflectance is a flat surface's at normal incidence, and the colour is that of its mirror reflection in daylight. They and ε are means over polarisations. The film is free-standing and has that mean ε, and the sunlight is AM1.5G. The sphere is far smaller than the wavelength, and a value for a range is a mean over photon energy. The dip is the lowest clear local minimum from 390 to 750 nm, and its place is only rough.", "The lowest plasmon is taken as the first energy at which ε₁ rises through zero with an ε₂ under 2, or under 5 if that zero is sharp. The strongest peak of energy loss can lie far higher. Over 8 eV ε₁ often grazes zero, so the plasmon can be many eV wide, and another zero could have counted. Its energy hasn't been tested against measurement."], "values": {"unscreened_plasma_energy_of_free_electrons_eV": 2.22, "least_unscreened_plasma_energy_over_polarisations_eV": 1.92, "polarisation_of_plasmon_and_onset": "along b", "lowest_plasmon_eV": 16.07, "interband_onset_eV": null, "reflectance_percent": {"450 nm": 52, "550 nm": 53, "633 nm": 53, "650 nm": 54}, "permittivity_at_633_nm": {"ε1": 2.7, "ε2": 21}, "dip_in_reflectance": {"wavelength_nm": 480, "reflectance_percent": 51}, "interband_ε2": {"0.5 eV": 79, "0.75 eV": 51, "1 eV": 47, "1.25 eV": 38, "1.5 eV": 28, "2 eV": 21, "3 eV": 21, "5 eV": 11}, "colour_CIELAB": {"L*": 77, "a*": 0, "b*": 0, "C*": 0}, "sunlight_absorbed_by_an_opaque_piece_percent": 42, "daylight_through_a_10_nm_film_percent": 20, "width_of_hyperbolic_range_eV": 0.0, "absorption_of_a_small_sphere_in_water_um2_per_um3": {"400 to 700 nm": 11, "700 to 1350 nm": 4.3}, "mean_interband_ε2_from_800_to_2500_nm": 46}, "structure": {"cell": {"a": 5.159, "b": 4.065, "c": 5.096}, "sites": [["Ti", "4c", 0.1595, 0.25, 0.1293], ["Ni", "4c", 0.0607, 0.25, 0.6398]], "relaxed_in": "r²SCAN", "starting_structure": "a calculated one from the Open Quantum Materials Database"}, "ground_state": {"method": "r²SCAN", "program": "dft", "energy_above_hull_meV_per_atom": 0, "magnetic_order": "none"}, "notes_on_the_results": {"notes": ["The free electrons' plasma energy is 2.22 eV (2.3 along a, 2.4 along b and 1.9 along c). The plasmon is given for light polarised along b, where the crystal conducts best. That polarisation's ε₁ first rises through zero at 0.22 eV, but with an ε₂ of 126 that is too damped to count as a plasmon. The lowest zero that is sharp, or has little loss, is the plasmon at 16.07 eV.", "For light polarised along b, the ε₂ of the transitions between bands is already over 1 at 0.3 eV, the lowest energy that is looked at, so no onset is given. A clear window, in which it stays under 1 just above the plasmon, is looked for only where the plasmon lies under 5 eV.", "At 633 nm, depending on the polarisation, it reflects 54% along a, 51% along b and 54% along c, a contrast of 3 points.", "The absorption of a small sphere of it in water has no strong, clear peak between 0.5 and 5 eV, but rises to 46 μm² per μm³ by 5 eV. The sphere's plasmon needs ε₁ near −3.5 and a small ε₂.", "From 1.13 eV to 1.59 eV, ε₁ is negative for one polarisation and positive for another, and that is the widest of several such stretches. But to count as hyperbolic it has to be larger in size than ε₂ in both, and no such range is 0.05 eV wide. Within that stretch it comes nearest at 1.28 eV, where ε is −6.6 + 39i along a, −2.1 + 36i along b and 7.3 + 33i along c."]}, "run_times": {"this_property": ["r²SCAN single point with independent-particle optics (8 atoms, 588 k-points, 294-point k-mesh for the optics, 136 bands, k·p interpolation between the k-points): 96 s on 4 vCPUs (Intel Xeon)."]}}